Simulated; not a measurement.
{"formula": "Rb(O2)2", "space_group": "Cmce", "property": "optical response and colour of a metal", "method": {"name": "r²SCAN", "program": "dft", "known_error": "In our tests on 21 metals, its reflectance near 633 nm missed the measured one by 4 percentage points in the median, but by 19 to 28 in copper, TiN and AuAl₂, and in an earlier test by 38 in VN."}, "notes": ["The spectrum is that of independent particles, without local fields or spin–orbit coupling. The free electrons' damping isn't calculated, but taken as 0.1 eV. The transitions between bands are smeared by 0.1 eV, and their lifetimes, which would smooth peaks and dips, are left out.", "A reflectance is a flat surface's at normal incidence, and the colour is that of its mirror reflection in daylight. They and ε are means over polarisations. The film is free-standing and has that mean ε, and the sunlight is AM1.5G. The sphere is far smaller than the wavelength, and a value for a range is a mean over photon energy.", "These are the figures of the magnetic order that is given, and can change much with that order. The plasma energy and colour can be far off if the moments are false.", "The lowest plasmon is taken as the first energy at which ε₁ rises through zero with an ε₂ under 2, or under 5 if that zero is sharp. The strongest peak of energy loss can lie far higher.", "The remaining notes are on the crystal's structure and ground state.", "r²SCAN can give a metal moments that are too large, or that the real one lacks, and can choose the wrong order."], "caution": "The crystal's structure or ground state is in some doubt; see the notes after the results.", "structure": {"cell": {"a": 7.799, "b": 6.169, "c": 7.866}, "sites": [["Rb", "4a", 0, 0, 0], ["O", "16g", 0.1935, 0.1525, 0.3078]], "relaxed_in": "r²SCAN", "starting_structure": "a calculated one from the Alexandria database"}, "values": {"unscreened_plasma_energy_of_free_electrons_eV": 1.04, "least_unscreened_plasma_energy_over_polarisations_eV": 0.37, "polarisation_of_plasmon_and_onset": "along a", "lowest_plasmon_eV": 1.65, "interband_onset_eV": null, "width_of_clear_window_above_plasmon_eV": 4.3, "reflectance_percent": {"450 nm": 2, "550 nm": 1, "633 nm": 1, "650 nm": 2}, "permittivity_at_633_nm": {"ε1": 1.4, "ε2": 0.01}, "interband_ε2": {"0.5 eV": 1.7, "0.75 eV": 1.8, "1 eV": 0.52, "1.25 eV": 0.05, "1.5 eV": 0.01, "2 eV": 0.0, "3 eV": 0.0, "5 eV": 0.01}, "colour_CIELAB": {"L*": 13, "a*": 2, "b*": -6, "C*": 6}, "sunlight_absorbed_by_an_opaque_piece_percent": 82, "daylight_through_a_10_nm_film_percent": 100, "width_of_hyperbolic_range_eV": 0.73, "absorption_of_a_small_sphere_in_water_um2_per_um3": {"400 to 700 nm": 0.09, "700 to 1350 nm": 12}, "mean_interband_ε2_from_800_to_2500_nm": 0.78}, "ground_state": {"method": "r²SCAN", "program": "dft", "energy_above_hull_meV_per_atom": 0, "magnetic_order": "ferromagnetic", "kind_of_order_is_decided_in_this_method": false}, "notes_on_the_results": {"notes": ["The free electrons' plasma energy is 1.04 eV (1.6 along a, 0.4 along b and 0.8 along c). The plasmon is given for light polarised along a, where the crystal conducts best. With the transitions between bands, the lowest plasmon lies at 1.65 eV, where that polarisation's ε₁ rises through zero and ε₂, with the free electrons' part, is 0.06. By axis, the lowest plasmons are: 1.65 eV along a, 0.39 eV along b and 1.16 eV along c.", "Up to 8 eV, the mean ε₂ of the transitions between bands has a local peak of 2.2 at 6.7 eV. For light polarised along a, the ε₂ of the transitions between bands is already over 1 at 0.3 eV, the lowest energy that is looked at, so no onset is given. But it falls under 1 higher up. Counting only energies below 5 eV, it stays there longest from 0.66 eV, and that stretch ends at 5.95 eV. It stays under 1 from the plasmon up to 5.95 eV, which is a clear window of 4.30 eV.", "Between 0.5 and 5 eV, a small sphere of it in water absorbs with its most prominent peak at 1.05 eV, where its cross-section for each volume is 99 μm² per μm³ and ε is −3.5 + 0.38i for the polarisation that absorbs most. The sphere's plasmon needs ε₁ near −3.5 and a small ε₂.", "From 0.90 eV to 1.63 eV the crystal is hyperbolic: ε₁ is negative for one polarisation and positive for another, and in both larger in size than ε₂. The loss matters least at 1.16 eV, where ε is −2.4 + 0.25i along a, 1.2 + 0.08i along b and −0.02 + 0.22i along c. Its lower end is set by the positive ε₁, and just beyond it ε is 0.95 + 0.97i along b. Its upper end is set by the negative ε₁, and just beyond it ε is −0.04 + 0.06i along a. The next widest such range is from 0.44 to 0.83 eV.", "The remaining notes are on the crystal's structure and ground state.", "The crystal's relaxation began in space group P2_1/c with 10 atoms in the primitive cell, and ended within 0.03 Å of the higher symmetry of space group Cmce.", "The magnetic order is undecided, since the lowest states are too close to rank with confidence.", "The crystal's O₂ or O₃ groups have unpaired electrons, which r²SCAN spreads into a band. The superoxides of K, Rb and Cs are really insulators (Kováčik et al., 2012, arXiv:1206.1423), and this crystal may well be one too."]}, "run_times": {"this_property": ["r²SCAN single point with independent-particle optics (10 atoms, 480 k-points, 240-point k-mesh for the optics, 92 bands, k·p interpolation between the k-points, spin-polarised): 60 s on 16 vCPUs (Intel Xeon)."]}}